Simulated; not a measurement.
{"formula": "Ba2Ga2As2P", "space_group": "C2/m", "property": "orbital make-up of the electronic states", "method": {"name": "r²SCAN+rVV10, with Löwdin's projections of the states", "program": "our DFT code", "known_error": "In our tests on 61 crystals, our DFT code and VASP agreed within 0.05 eV on a centre and 1 point on a share nine times in ten, but another choice of orbitals often changes a share by 10 to 60% of itself, and typically moves a centre by 0.1 eV, or by 0.3 for an early metal's d and 0.7 for a metal's p."}, "notes": ["Our DFT code projects the states on free atoms' orbitals, made orthogonal by Löwdin's method, and our own script averages over energy, so counts and shares are approximate.", "A shell's centre is the mean energy of the middle 80% of its filled states, over all its element's atoms, and its marks are the means around their 10% and 90% points. Its count includes its share of the bonds, so a formally empty shell has one too.", "Energies are from the Fermi level, and states are counted down to −17 eV. A shell may have gaps between its marks, so its centre is a mean and needn't be a level. Weight in a distant band can pull a mark far out, and the centre too.", "Densities of states are of both spins, and are converged to about 5%, except beside narrow peaks and in dips. Those at the Fermi level are averaged over about 0.1 eV, so beside a steep edge they take in its tail.", "The rest of the states lies in shells that aren't named, such as most elements' outer s, or in no orbital, as between the atoms. Most metals' empty p shells aren't projected on, so their neighbours' counts and shares take in part of that weight.", "The empty d shell of Ba is projected on for the shares, and not for the counts.", "The d shell of Ba is wide enough to take in part of the neighbours' states, so its weight at the Fermi level can be too high.", "These states are calculated without spin–orbit coupling, which would split Ba 5p."], "values": {"filled_shells": {"Ba 5p": {"electrons_per_atom": 6.0, "centre_eV": -14.31, "lower_mark_eV": -14.7, "upper_mark_eV": -13.5}, "Ga 4s": {"electrons_per_atom": 1.2, "centre_eV": -7.11, "lower_mark_eV": -12.2, "upper_mark_eV": -1.6}, "Ga 4p": {"electrons_per_atom": 2.0, "centre_eV": null, "lower_mark_eV": null, "upper_mark_eV": -2.0}, "As 4s": {"electrons_per_atom": 1.6, "centre_eV": -11.04, "lower_mark_eV": -12.8, "upper_mark_eV": -5.8}, "As 4p": {"electrons_per_atom": 4.1, "centre_eV": -3.18, "lower_mark_eV": -6.4, "upper_mark_eV": -1.4}, "P 3p": {"electrons_per_atom": 4.5, "centre_eV": -2.74, "lower_mark_eV": -6.7, "upper_mark_eV": -1.4}}, "states_at_the_fermi_level_per_eV_per_atom": 0.15, "mean_states_per_eV_per_atom_in_ranges_from_the_fermi_level": {"−1.5 to 0 eV": 0.21, "−0.3 to 0 eV": 0.11, "0 to 0.3 eV": 0.22, "0 to 1.5 eV": 0.42}, "shares_at_the_fermi_level_percent": {"Ga 4s": 22, "Ba 5d": 21, "As 4p": 20, "Ga 4p": 19, "As 4s": 6, "P 3p": 4, "the rest": 8}, "states_at_the_fermi_level_per_eV_per_atom_of_its_element": {"Ba 5d": 0.11, "Ga 4s": 0.12, "Ga 4p": 0.1, "As 4s": 0.033, "As 4p": 0.11, "P 3p": 0.038}}, "structure": {"cell": {"a": 13.03, "b": 4.561, "c": 7.692, "beta": 125.08}, "sites": [["Ba", "4i", 0.4436, 0, 0.6789], ["Ga", "4i", 0.2057, 0, 0.0864], ["As", "4i", 0.1916, 0, 0.7392], ["P", "2a", 0, 0, 0]], "relaxed_in": "r²SCAN+rVV10", "starting_structure": "a calculated one from the Alexandria database"}, "ground_state": {"method": "r²SCAN+rVV10", "program": "our DFT code", "energy_above_hull_meV_per_atom": 112, "magnetic_order": "none"}, "notes_on_the_results": {"notes": ["Part of Ga 4p lies far down, among the s bands, which pull its lower mark down to −12.2 eV, and can pull its centre too, which comes out at −5.68 eV, so neither is given as a value.", "Within 1.5 eV of the Fermi level the density of states, per eV and atom and averaged over about 0.1 eV, is highest (0.81) at the lower end of that range. Within 1.5 eV of the Fermi level it is lowest (0.084) at −0.65 eV."]}, "run_times": {"this_property": ["Our DFT code, r²SCAN+rVV10 single point with density of states, 2 runs (7 atoms, 9×9×9 k-mesh, 17×17×17 k-mesh for the density of states): 67 s to 1.8 min each on 16 vCPUs.", "Of these, the runs added for the analysis of the shells (methods run: r²SCAN+rVV10) used 29 vCPU-minutes.", "Of these, the runs added for the analysis of the Fermi level (methods run: r²SCAN+rVV10) used 18 vCPU-minutes.", "A calculation may also rest on runs that weren't added for it."]}}